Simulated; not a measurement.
{"formula": "C", "space_group": "Fd-3m", "property": "the gap in a hybrid made for molecules, with unscreened exchange at long range", "method": {"name": "a long-range corrected hybrid, starting from the crystal as relaxed in r²SCAN", "program": "dft", "settings": {"hybrid": "LC-wPBE"}, "run_in": "LC-ωPBE", "as_run": ["The DFT code calculated the crystal as relaxed in r²SCAN, with no atom moved, in LC-ωPBE, which has no exact exchange at short range and 100% at long range, on PBE."], "in_general": "CAM-B3LYP (Yanai et al., 2004) and LC-ωPBE (Vydrov and Scuseria, 2006) lack a crystal's screening. Spin–orbit coupling and zero-point motion are left out. Allowing for those, in our tests CAM-B3LYP's gaps were 1 to 3 eV too wide in semiconductors and main-group oxides, and LC-ωPBE's 4 to 5, reaching 5 and 7 with partly filled d shells. CAM-B3LYP was within about 1 eV in alkali halides and alkaline-earth fluorides. The DFT code gives the levels and the moments. Our own scripts find the band edges, taking levels between the k-mesh's points from a like hybrid of shorter range."}, "notes": ["The DFT code calculated the crystal as relaxed in r²SCAN, with no atom moved, in LC-ωPBE, which has no exact exchange at short range and 100% at long range, on PBE."], "structure": {"origin_choice": 2, "cell": {"a": 3.56}, "sites": [["C", "8a", 0.125, 0.125, 0.125]], "relaxed_in": "r²SCAN", "starting_structure": "a measured one from the Crystallography Open Database"}, "values": {"band_gap_by_LC-ωPBE_in_eV": 10.64}, "notes_on_the_results": {"notes": ["Band gap (LC-ωPBE): 10.64 eV, indirect, from Γ to a point near k = (0.72, 0, 0). The least direct gap is 12.21 eV, at Γ. r²SCAN's own gap is 4.36 eV, and its least direct gap is 5.90 eV. Here k is in the reciprocal axes of the conventional cell."]}, "run_times": {"this_calculation": ["LC-ωPBE single point (2 atoms, 432 k-points): 1 s on 16 vCPUs (Intel Xeon).", "The DFT code, double-range-separated hybrid single point with band energies (2 atoms, 432 k-points, bands at 2 k-points): 5 s on 16 vCPUs (Intel Xeon).", "Together these used 96 vCPU-seconds."]}}